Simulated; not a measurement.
{"formula": "Sr2RhH7", "space_group": "C2/c", "property": "relaxed structure and formation energy", "method": {"name": "r²SCAN", "program": "dft", "known_error": "On compounds other than oxides and halides in our tests, it missed measured formation enthalpies by 0.06 eV per atom and volumes by 1.6% on average. Its competing phases and elements may have used any of our builds. Put on one zero, their energies agreed within 0.13 meV per atom in nine of ten, but about one magnetic run in fifty ended in another state."}, "notes": ["A learned potential took the relaxation's first steps, and DFT finished it. No distortion of lower symmetry was looked for, except any that an order of spins or orbitals brings, so the crystal may be unstable against one.", "The hull is built from a list of measured and predicted phases of these elements, in the same method. Most of those were relaxed by a learned potential and then loosely by DFT, which in a few left the potential's cell as it was.", "In our tests the cohesive energies of 22 transition metals missed by 0.4 eV per atom on average, and a compound carries its elements' errors in proportion.", "The formation energy leaves out zero-point energy, which matters with so much hydrogen.", "A label such as Sr1 counts that element's sites, in the structure's order.", "The formation energy is relative to fcc Sr (ferromagnetic in r²SCAN, unlike the real metal; the moments lower that metal by about 8 meV per Sr atom), fcc Rh and H₂ molecules.", "Our list of phases has no other structure of this formula, so none was compared.", "The gap in r²SCAN is typically 20 to 30% too narrow, by our tests."], "values": {"formation_energy_eV_per_atom": -0.62, "energy_above_hull_meV_per_atom": 0, "cohesive_energy_eV_per_atom": 3.16, "band_gap_eV": 2.95, "gap_is_direct": true, "least_direct_gap_eV": 2.95, "density_g_per_cm3": 3.93, "volume_Å3_per_atom": 12.04, "magnetic_order": "none", "dimensions_of_bonding": 3, "is_polar": false, "nearest_neighbours_Å": {"Rh–H": 1.64, "Sr–H": 2.45}, "neighbours": {"Sr1": "11 H at 2.49 to 2.84 Å", "Sr2": "10 H at 2.45 to 2.75 Å", "Rh": "6 H (3 at 1.64, 2 at 1.66 and 1 at 1.68 Å) [RhH₆ octahedron]", "H1": "4 Sr at 2.45 to 2.65 Å", "H2, H4, H5, H6 and H7": "1 Rh at 1.64 to 1.68 Å and 3 Sr at 2.49 to 2.84 Å", "H3": "1 Rh at 1.66 Å and 2 Sr at 2.65 and 2.75 Å"}, "shortest_distances_of_other_pairs_Å": {"Sr–Rh": 3.19, "Sr–Sr": 3.99}, "lowest_mixture_of_other_formulas": [{"formula": "Sr3Rh2H12", "space_group": "P-3m1", "share_of_atoms": 0.85, "formation_energy_eV_per_atom": -0.607, "structure_is_by_analogy": true}, {"formula": "SrH2", "space_group": "Pnma", "share_of_atoms": 0.15, "formation_energy_eV_per_atom": -0.661, "structure_is_from": "the Materials Project"}], "energy_above_that_mixture_meV_per_atom": -5}, "structure": {"cell": {"a": 13.575, "b": 9.613, "c": 8.082, "beta": 114.06}, "sites": [["Sr", "8f", 0.0948, 0.1679, 0.0258], ["Sr", "8f", 0.1426, 0.4277, 0.4736], ["Rh", "8f", 0.17, 0.1463, 0.6978], ["H", "8f", 0.0527, 0.4001, 0.1271], ["H", "8f", 0.0799, 0.0433, 0.7216], ["H", "8f", 0.0999, 0.1484, 0.4743], ["H", "8f", 0.1018, 0.2849, 0.7227], ["H", "8f", 0.237, 0.0087, 0.6827], ["H", "8f", 0.2371, 0.2541, 0.3255], ["H", "8f", 0.2439, 0.1442, 0.9172]], "relaxed_in": "r²SCAN", "before_relaxation": {"source": "a guess, made by putting other elements into another crystal's structure, and relaxing or resizing it with learned potentials", "space_group": "C2/c", "cell": {"a": 13.588, "b": 9.723, "c": 7.995, "beta": 114.33}, "sites": [["Sr", "8f", 0.0962, 0.1677, 0.029], ["Sr", "8f", 0.1418, 0.4276, 0.4757], ["Rh", "8f", 0.1698, 0.1454, 0.6963], ["H", "8f", 0.0521, 0.4003, 0.1268], ["H", "8f", 0.0802, 0.043, 0.7218], ["H", "8f", 0.0968, 0.1476, 0.4698], ["H", "8f", 0.1026, 0.2828, 0.7226], ["H", "8f", 0.2373, 0.0091, 0.6818], ["H", "8f", 0.2378, 0.2564, 0.3291], ["H", "8f", 0.2464, 0.1443, 0.9182]]}}, "notes_on_the_results": {"notes": ["Through its 11 H, Sr1 shares faces with 2 Sr and 2 Rh, edges with 6 Sr and 2 Rh, and corners with 3 Sr. Through its 10 H, Sr2 shares faces with 1 Sr and 1 Rh, edges with 9 Sr and 2 Rh, and a corner with 1 Sr. Through its 6 H, Rh shares faces with 3 Sr, and edges with 4 Sr.", "The relaxed crystal is itself among the listed phases, one built by analogy with a form of Sr₂AlH₇.", "No moments survive from a start with parallel spins.", "The band gap is direct, at Γ."]}, "run_times": {"relaxation_and_ground_state": ["The learned potential PET-MAD, first guess at the structure, which DFT may not use (40 atoms): 12 s on 4 vCPUs (Intel Xeon).", "r²SCAN single point, 2 runs (40 atoms): 6 s (80 k-points) and 8 s (24 k-points, spin-polarised) on 16 vCPUs.", "r²SCAN relaxation (40 atoms, 24 k-points, 5 steps): 15 s on 16 vCPUs (Intel Xeon).", "r²SCAN single point with band energies, 2 runs (40 atoms, 24 k-points): 5 s (bands at 13 k-points) and 10 s (bands at 73 k-points) on 16 vCPUs (AMD EPYC).", "Together these used 13 vCPU-minutes."]}}